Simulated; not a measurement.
{"formula": "SnO2", "space_group": "Pbcn", "property": "point defect", "of": {"defect": "F on O's site"}, "method": {"name": "r²SCAN supercell at one k-point, searched from several starting structures in PBEsol, corrected for its size, and set against HSE06's band edges", "program": "VASP 6.6.1, with our DFT code for the band edges and the permittivity, and pydefect 0.10.1 for the correction"}, "notes": ["Charges from +1 to −1 were calculated, in a supercell of 96 atoms whose images lie 11.1 Å apart. There, at one mean-value k-point, away from Γ, VASP relaxed ten defect structures with PBEsol, and then, with r²SCAN, the best at each charge that the defect held. A relaxation stops, often at its first step in the second functional, once it is predicted to gain under 4 meV more in the first or 8 meV in the second, and that gain is counted. One that runs out of steps may have up to 50 meV left. The size correction (after Kumagai and Oba) uses a static permittivity of 11.4 to 12.0 by axis.", "The remaining notes are on the crystal's structure and ground state.", "The gap of an oxide of Zn, Cd, In or tetravalent Sn in r²SCAN is often half the real one."], "caution": "Some of these results are doubtful; see the notes after them.", "values": {"host_band_gap_eV": 3.13, "stable_charges": [1, 0], "transition_levels": [{"charges": "+1/0", "above_valence_band_eV": 3.11, "below_conduction_band_eV": 0.02, "kind": "shallow donor"}], "formation_energy_with_fermi_level_at_valence_band_top_eV": {"+1": -2.79, "0": 0.32}, "formation_energy_with_fermi_level_in_mid_gap_eV": -1.22, "growth_for_these_energies": {"favours_the_defect": "most", "chemical_potentials_from_elements_at_0_K_eV": {"F": -3.5, "O": -2.67}, "in_equilibrium_with": ["solid SnF₂ from the Materials Project"]}}, "structure": {"cell": {"a": 4.731, "b": 5.745, "c": 5.239}, "sites": [["Sn", "4c", 0, 0.1651, 0.25], ["O", "8d", 0.2298, 0.1077, 0.5789]], "relaxed_in": "r²SCAN", "starting_structure": "a calculated one from the Open Quantum Materials Database"}, "ground_state": {"method": "r²SCAN", "program": "our DFT code", "energy_above_hull_meV_per_atom": 17, "magnetic_order": "none"}, "notes_on_the_results": {"notes": ["Aligned by the mean electrostatic potential, HSE06's valence-band top lies 0.89 eV below r²SCAN's, and its conduction-band bottom 0.14 eV above r²SCAN's, whose gap is 2.10 eV with the supercell's settings. These values leave out spin–orbit coupling, which hardly changes the ground state's gap. Unless it is said below, a deep level stays put while those edges move, so its depth changes by that edge's shift.", "The level (+1/0) is shallow: no deeper state of its electron was found by a search that began in PBEsol, and a hydrogen-like model with a calculated band mass of 0.21 free-electron masses binds it by roughly 0.022 eV.", "At a charge of +1, it has 3 Sn at 2.15 to 2.29 Å, where O had 3 Sn at 2.04 to 2.11 Å.", "At a charge of −1 the extra electrons spread widely from each of the search's usual starting structures that settled in PBEsol, whose conduction band lies too low. So four distorted starting structures were relaxed again at a k-point where that band lies 1.23 eV higher. None gave a settled structure with those electrons localised in the gap. A DX centre isn't ruled out.", "F₂ and O₂ are taken as no richer than at 1000 K and 1 bar, and all else is at 0 K. With the Fermi level less than 2.79 eV above the valence-band top its energy is below zero, so it would form until it had pushed the Fermi level back.", "Only the nearest neighbours are listed, so longer bonds may be left out. HSE06 often makes so wide a gap too narrow, by a few tenths of an eV or, in the widest, by over 2 eV, so levels may lie further from one edge or both than is given, and one just inside the true gap may be missed. The edges' error also passes into the formation energies of charged states, and of those with a shallow or localised carrier.", "The remaining notes are on the crystal's structure and ground state.", "The crystal lies 17 meV per atom above another structure of this formula, one from the Materials Project in space group P4_2/mnm."], "on_the_method": {"known_error": "Twenty donors' levels were 0.15 eV from measured ones on average, but the seven deeper than 0.1 eV were 0.4 off and the worst 1.4; formation energies were 0.5 eV off for Schottky and Frenkel pairs, nearly all in halides, and a like calculation of neutral oxygen vacancies was 0.8 eV off."}}, "run_times": {"this_property": ["Our DFT code, r²SCAN single point (12 atoms, 72 k-points): 7 s on 4 vCPUs (Intel Xeon Platinum 8488C).", "Our DFT code, HSE06 single point with band energies (12 atoms, 64 k-points, bands at 2 k-points): 21 s on 16 vCPUs (Intel Xeon 6975P-C).", "Our DFT code, r²SCAN single point with band energies (12 atoms, 128 k-points, bands at 4 k-points): 5 s on 4 vCPUs (AMD EPYC).", "Our DFT code, r²SCAN DFPT Γ-point phonons, permittivity and Born charges with their ground state (12 atoms, 120 k-points, further k-points of its own for the field's response): 2.6 min on 4 vCPUs (Intel Xeon 6975P-C).", "pydefect, finite-size charge corrections, 9 runs: 2 to 3 s each on 4 vCPUs (Intel Xeon), summing to 21 s.", "Its runs, timed or not, include those on the perfect crystal, and any on an element, but not those behind its hull of competing phases."]}}